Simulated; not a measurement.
{"formula": "LiIn", "space_group": "Fd-3m", "property": "the elastic constants, and the bulk, shear and Young's moduli, in HSE06", "method": {"name": "small strains in HSE06, starting from the crystal as relaxed in HSE06", "program": "dft", "run_in": "HSE06", "as_run": ["The DFT code strained the relaxed crystal in HSE06. Its stresses are corrected for a coarse k-mesh by runs of r²SCAN. r²SCAN has next to no gap there, so that correction is rough."], "in_general": "The crystal is relaxed in HSE06, with D3 dispersion if its ground state is in HSE06+D3 or has layers, chains or molecules, and strained slightly along each independent direction, in its magnetic order. Each cell's atoms are relaxed on a coarse k-mesh, and r²SCAN's change of stress on a fine one corrects for that, except in magnetic, correlated or nearly gapless insulators. The moduli are Hill's means at 0 K. The DFT code relaxes the crystal and each strained cell's atoms, and gives the stresses. Our own scripts combine them and fit the constants."}, "caution": "Some of these results are doubtful; see the notes after them.", "structure": {"origin_choice": 2, "cell": {"a": 6.816}, "sites": [["Li", "8a", 0.125, 0.125, 0.125], ["In", "8b", 0.375, 0.375, 0.375]], "relaxed_in": "HSE06", "starting_structure": "a measured one from the Crystallography Open Database"}, "values": {"bulk_modulus_in_HSE06_in_GPa": 40, "shear_modulus_in_HSE06_in_GPa": 20, "Young's_modulus_in_HSE06_in_GPa": 52}, "notes_on_the_results": {"notes": ["The DFT code strained the relaxed crystal in HSE06. Its stresses are corrected for a coarse k-mesh by runs of r²SCAN. r²SCAN has next to no gap there, so that correction is rough.", "Elastic constants in GPa (atoms relaxed under strains of about 2%): C₁₁ = 49.9, C₁₂ = 34.6, C₄₄ = 38.0.", "A polycrystal, by Hill's mean: bulk modulus 39.7 GPa, shear modulus 20.3 GPa, Young's modulus 52.1 GPa, Poisson's ratio 0.28. The crystal is so anisotropic that the mean is only a rough guide, since Reuss's and Voigt's bounds put the shear modulus between 14.8 and 25.9 GPa.", "With 512 k-points on the coarse mesh in place of 343, the bulk and shear moduli are 39.7 and 20.5 GPa, and single strains' stiffnesses move by up to 3%.", "Held at the hybrid's lattice and not its own, and with its atoms relaxed, r²SCAN gives a bulk modulus of 40.4 GPa and a shear modulus of 20.2 GPa."], "on_the_method": {"caveats": ["With 512 k-points on the coarse mesh in place of 343, the bulk and shear moduli are 39.7 and 20.5 GPa, and single strains' stiffnesses move by up to 3%."]}}, "run_times": {"this_calculation": ["r²SCAN relaxation in a fixed cell for the elastic constants (4 atoms, 15×15×15 k-mesh, 1 step): 9 s on 4 vCPUs (Intel Xeon).", "r²SCAN relaxation in a fixed cell for the elastic constants, 2 runs (4 atoms, 15×15×15 k-mesh, 3 steps): 16 to 32 s each on 16 vCPUs (AMD EPYC).", "HSE06 relaxation in a fixed cell for the elastic constants, 2 runs (4 atoms, 7×7×7 k-mesh): 1.7 min (3 steps) and 2.0 min (4 steps) on 16 vCPUs (Intel Xeon).", "r²SCAN single point for the elastic constants, 6 runs (4 atoms): from 3 s (7×7×7 k-mesh) to 17 s (15×15×15 k-mesh) on 4 vCPUs (Intel Xeon), summing to 48 s.", "HSE06 single point for the elastic constants, 2 runs (4 atoms, 8×8×8 k-mesh): 54 s to 2.2 min each on 16 vCPUs.", "Together these used 2.1 vCPU-hours."]}}